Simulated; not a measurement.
{"formula": "RbTl3Ce2Se6", "space_group": "C2/m", "property": "orbital make-up of the electronic states", "method": {"name": "r²SCAN+rVV10, with Löwdin's projections of the states", "program": "our DFT code", "known_error": "In our tests on 61 crystals, our DFT code and VASP agreed within 0.05 eV on a centre and 1 point on a share nine times in ten, but another choice of orbitals often changes a share by 10 to 60% of itself, and typically moves a centre by 0.1 eV, or by 0.3 for an early metal's d and 0.7 for a metal's p."}, "notes": ["Our DFT code projects the states on free atoms' orbitals, made orthogonal by Löwdin's method, and our own script averages over energy, so counts and shares are approximate.", "A shell's centre is the mean energy of the middle 80% of its filled states, over all its element's atoms, and its marks are the means around their 10% and 90% points. Its count includes its share of the bonds, so a formally empty shell has one too.", "Energies are from the valence-band top, and states are counted down to −12 eV, or −17 for Rb 4p, Tl 6s, Tl 6p, Ce 5d and Se 4p. A shell may have gaps between its marks, so its centre is a mean and needn't be a level. Weight in a distant band can pull a mark far out, and the centre too.", "The shares of the highest filled and the lowest empty state are means over any states that are degenerate with them. Those within 0.3 eV can differ, since a flatter band nearby can outweigh that state.", "The rest of the states lies in shells that aren't named, such as most elements' outer s, or in no orbital, as between the atoms. Most metals' empty p shells aren't projected on, so their neighbours' counts and shares take in part of that weight.", "The d shell of Ce is wide enough to take in part of the neighbours' states, so its weight in the filled states can be too high.", "The remaining notes are on the crystal's structure and ground state.", "r²SCAN leaves the 4f electron of trivalent Ce at the Fermi level, which can make an insulator a metal. A partly filled 4f shell has several states in r²SCAN, and a calculation can end in one that is up to 0.1 eV per atom above the lowest.", "The ground state's two gaps alone don't show whether spin–orbit coupling has inverted the bands.", "With spin–orbit coupling a gap in r²SCAN+rVV10 is usually too narrow, unless the bands are inverted, so it needn't be nearer the real one than the gap without."], "caution": "The crystal's structure or ground state is in some doubt; see the notes after the results.", "structure": {"cell": {"a": 19.616, "b": 4.319, "c": 9.09, "beta": 102.64}, "sites": [["Rb", "2a", 0, 0, 0], ["Tl", "2c", 0, 0, 0.5], ["Tl", "4i", 0.3433, 0, 0.1717], ["Ce", "4i", 0.3278, 0, 0.6676], ["Se", "4i", 0.1758, 0, 0.5568], ["Se", "4i", 0.1823, 0, 0.1272], ["Se", "4i", 0.4675, 0, 0.7203]], "relaxed_in": "r²SCAN+rVV10", "starting_structure": "a calculated one from the Alexandria database"}, "values": {"filled_shells": {"Rb 4p": {"electrons_per_atom": 6.0, "centre_eV": -10.52, "lower_mark_eV": -11.0, "upper_mark_eV": -10.2}, "Tl 6s": {"electrons_per_atom": 1.9, "centre_eV": -4.62, "lower_mark_eV": -5.7, "upper_mark_eV": -0.8}, "Tl 6p": {"electrons_per_atom": 1.0, "centre_eV": null, "lower_mark_eV": null, "upper_mark_eV": -1.5}, "Ce 5d": {"electrons_per_atom": 2.1, "centre_eV": null, "lower_mark_eV": null, "upper_mark_eV": -1.2}, "Ce 4f": {"electrons_per_atom": 1.0, "centre_eV": -1.13, "lower_mark_eV": -2.1, "upper_mark_eV": -0.2}, "Se 4p": {"electrons_per_atom": 4.5, "centre_eV": -2.0, "lower_mark_eV": -3.7, "upper_mark_eV": -0.9}}, "shares_within_0.3_eV_of_the_valence_band_top_percent": {"Se 4p": 48, "Ce 4f": 21, "Tl 6s": 20, "Ce 5d": 7, "Tl 6p": 1, "the rest": 3}, "shares_within_0.3_eV_of_the_conduction_band_bottom_percent": {"Ce 4f": 97, "Se 4p": 2, "Ce 5d": 1, "Tl 6p": 1}, "shares_of_the_highest_filled_state_percent": {"Se 4p": 47, "Ce 4f": 29, "Tl 6s": 18, "Ce 5d": 4, "the rest": 2}, "shares_of_the_lowest_empty_state_percent": {"Ce 4f": 99, "Tl 6p": 1}}, "ground_state": {"method": "r²SCAN+rVV10", "program": "our DFT code", "energy_above_hull_meV_per_atom": 64, "magnetic_order": "none"}, "notes_on_the_results": {"notes": ["Part of Tl 6p lies far down, among the s bands, which pull its lower mark down to −12.2 eV, and can pull its centre too, which comes out at −3.83 eV, so neither is given as a value.", "Part of Ce 5d lies far down, among the s bands, which pull its lower mark down to −11.4 eV, and can pull its centre too, which comes out at −3.27 eV, so neither is given as a value.", "The highest energy at which Rb 4p holds most of the states is −10.19 eV, with no empty range between that and the next filled states.", "These states are calculated without spin–orbit coupling, which would split Ce 4f, Rb 4p, Se 4p and Tl 6p, and could mix or swap the make-up of the band edges.", "The remaining notes are on the crystal's structure and ground state.", "In r²SCAN+rVV10, a gap as narrow as this crystal's is often half the real one, or less.", "Its Ce comes out tetravalent, with no moment, which is doubtful in a compound without N, O, F or Cl: in our tests Ce was trivalent in all 30 such compounds that had a gap and a measured structure, though most of their formulas ask for that. So the real crystal, if it exists, may have moments on Ce, and then a narrower gap or none, whatever the method's usual error."]}, "run_times": {"this_property": ["Our DFT code, r²SCAN+rVV10 single point with density of states (12 atoms, 196 k-points, 1,183-point k-mesh for the density of states): 2.1 min on 16 vCPUs (Intel Xeon)."]}}